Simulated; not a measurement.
{"formula": "BaSr3Ag", "space_group": "Cm", "property": "electric field gradients and quadrupole couplings", "method": {"name": "r²SCAN", "program": "dft", "known_error": "In our tests on 74 crystals, none a known magnet or with a U, 83 quadrupole couplings lay typically 10% from the measured ones, but small ones can be far off, and in four salts with nearly degenerate d orbitals Fe's Mössbauer splittings were mostly 1.6 to 3 times too large."}, "notes": ["The gradients are those of the magnetic state, whose order, uneven filling of the orbitals or slight distortion can give a site a gradient or an asymmetry that the structure's symmetry forbids.", "The remaining notes are on the crystal's structure and ground state.", "r²SCAN can give a metal moments that are too large, or that the real one lacks, and can choose the wrong order."], "caution": "Some of these results are doubtful; see the notes after them.", "structure": {"cell": {"a": 14.612, "b": 4.476, "c": 16.138, "beta": 114.39}, "sites": [["Ba", "2a", 0, 0, 0], ["Ba", "2a", 0.1133, 0, 0.2781], ["Sr", "2a", -0.0066, 0, 0.6413], ["Sr", "2a", 0.3299, 0, 0.7508], ["Sr", "2a", 0.3251, 0, 0.1301], ["Sr", "2a", 0.6657, 0, 0.5187], ["Sr", "2a", 0.6719, 0, 0.8828], ["Sr", "2a", 0.8741, 0, 0.3721], ["Ag", "2a", 0.3268, 0, 0.5092], ["Ag", "2a", 0.6739, 0, 0.1482]], "relaxed_in": "r²SCAN", "starting_structure": "a calculated one from the Alexandria database"}, "values": {"sites": null}, "ground_state": {"method": "r²SCAN", "program": "dft", "energy_above_hull_meV_per_atom": 8, "magnetic_order": "ferromagnetic", "kind_of_order_is_decided_in_this_method": false}, "notes_on_the_results": {"notes": ["The gradients are for atoms at rest. Vzz is the tensor's principal value of largest size, in 10²¹ V/m², and η its asymmetry. C_Q is the size of eQVzz/h, for ¹³⁷Ba, which has spin 3/2 and Q = +236 mb (Stone, IAEA, INDC(NDS)-0833, 2021). A site's number counts its element's sites in the structure's order. None is given as a value, since a gradient at Ba didn't settle.", "The gradient at Ba1 didn't settle, since its Vzz of about +2.36 changes by 1.78 on a coarser mesh of k-points.", "The gradient at Ba2 didn't settle, since its Vzz of about +1.51 changes by 1.75 on a coarser mesh of k-points.", "Vzz at other sites: Sr1 +2.37, Sr2 +1.78, Sr3 +3.18, Sr4 +3.61, Sr5 +1.12, Sr6 +1.14, Ag1 −3.19, Ag2 +3.49 (with η = 0.99, so of unsure sign). Vzz at Sr2, Sr5, Sr6 and Ag1 is unsure, since it changes much with the k-points.", "At another element's site that isn't called unsure, a coarser mesh of k-points may change the gradient by up to a quarter, or by 0.04 × 10²¹ V/m² where it is small.", "The remaining notes are on the crystal's structure and ground state.", "The crystal's relaxation moved far from the starting structure.", "The magnetic order is undecided, since no order with opposed spins was tried."]}, "run_times": {"this_property": ["r²SCAN single point with electric field gradients, with its SCF unconverged (10 atoms, 900 k-points, spin-polarised): 19 min on 16 vCPUs (AMD EPYC).", "r²SCAN single point with electric field gradients (10 atoms, 900 k-points, spin-polarised): 93 min on 32 vCPUs (AMD EPYC).", "r²SCAN single point with electric field gradients (10 atoms, 432 k-points, spin-polarised): 54 min on 16 vCPUs (AMD EPYC).", "Together these used 69 vCPU-hours."]}}